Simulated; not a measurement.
{"material": "amorphous Co₇₈Zr₁₅B₇", "nominal_atomic_percent": {"B": 7.0, "Co": 78.0, "Zr": 15.0}, "how_its_cells_were_made": "The learned potential PET-OMat-S 1.0 cooled 4 melts of about 100 atoms (starting temperature 3100 to 3600 K) at 86 to 98 K/ps, with its pressure corrected to DFT's, to 45% of their starting temperature, and then to 300 K in a few ps. VASP, in r²SCAN at one k-point, with collinear spin from a ferromagnetic start, then relaxed each glass's atoms and volume at 0 K. So fast a quench leaves more disorder than a real glass has, and the composition may really crystallise or unmix.", "cell": "Number 3 of 4. One cell's values scatter about the glass's.", "atoms_in_the_cell": {"B": 7, "Co": 77, "Zr": 15}, "structure": {"method": "A learned potential's quench, relaxed in r²SCAN by VASP.", "cubic_cell_side_angstrom": 10.635, "positions_angstrom": {"B": [[6.9, 1.45, 0.81], [7.93, 7.51, 7.49], [3.07, 2.56, 1.08], [3.19, 3.97, 3.8], [1.45, 7.85, 8.28], [8.97, 3.6, 4.15], [9.74, 9.63, 9.35]], "Co": [[8.07, 10.02, 3.76], [2.61, 7.95, 4.64], [8.21, 6.84, 1.21], [1.21, 3.8, 8.29], [7.25, 0.4, 7.44], [1.71, 3.73, 5.45], [3.46, 3.8, 9.9], [8.16, 6.72, 9.44], [3.74, 6.81, 2.83], [9.9, 8.0, 7.93], [3.49, 5.7, 5.16], [5.43, 5.18, 6.57], [8.3, 2.83, 0.77], [8.03, 3.79, 9.05], [5.26, 3.4, 8.45], [4.23, 1.18, 9.55], [5.2, 9.75, 8.81], [6.39, 2.73, 2.45], [5.71, 9.31, 6.67], [9.19, 6.61, 6.25], [3.63, 4.46, 1.76], [3.56, 10.29, 5.72], [3.26, 4.67, 7.44], [7.44, 5.4, 7.66], [10.29, 0.17, 3.16], [8.52, 1.92, 3.1], [2.08, 6.55, 1.21], [7.71, 9.15, 8.65], [10.19, 5.18, 4.33], [10.07, 5.4, 8.69], [1.51, 10.16, 4.44], [6.0, 6.72, 1.98], [10.34, 1.77, 1.31], [9.01, 1.78, 7.93], [0.03, 2.39, 4.24], [10.11, 3.87, 2.34], [7.8, 5.04, 5.28], [8.87, 1.12, 5.48], [10.42, 6.28, 2.18], [1.79, 0.95, 2.15], [4.13, 2.26, 2.89], [3.81, 0.34, 1.09], [10.08, 2.93, 9.61], [4.72, 5.76, 8.89], [9.57, 10.26, 7.39], [6.95, 2.79, 6.96], [4.15, 6.35, 0.37], [6.16, 7.86, 10.5], [7.94, 4.65, 2.62], [2.33, 6.18, 9.17], [8.79, 0.72, 9.98], [2.43, 1.66, 4.46], [6.6, 7.06, 5.96], [4.6, 8.79, 1.59], [5.9, 0.32, 2.33], [7.02, 8.86, 1.97], [1.3, 8.95, 6.52], [6.31, 10.29, 0.07], [6.75, 1.82, 9.35], [3.02, 10.48, 7.9], [0.32, 7.53, 4.26], [5.06, 1.05, 7.37], [9.58, 8.71, 2.24], [3.7, 10.46, 3.4], [5.11, 2.41, 0.58], [7.89, 9.1, 5.99], [9.18, 4.97, 0.3], [0.01, 10.12, 0.58], [1.71, 3.15, 2.73], [10.02, 9.4, 5.16], [0.95, 9.68, 8.79], [7.09, 3.03, 4.71], [1.78, 5.58, 3.44], [8.36, 0.21, 1.55], [6.04, 7.43, 8.26], [8.46, 8.93, 0.13], [2.97, 2.33, 7.86]], "Zr": [[5.52, 4.97, 3.73], [1.12, 6.13, 6.53], [1.72, 8.81, 2.23], [0.06, 7.46, 10.37], [3.71, 7.66, 7.04], [1.18, 4.37, 0.38], [5.32, 8.44, 4.14], [8.26, 7.17, 3.86], [6.17, 0.69, 4.89], [0.91, 1.13, 6.62], [6.35, 4.79, 0.19], [1.6, 1.27, 9.99], [4.32, 2.93, 5.72], [9.66, 3.79, 6.59], [3.12, 8.71, 10.05]]}}, "density": {"method": "The volume that VASP's r²SCAN gave after the learned potential's quench.", "known_error": "Against 31 measured amorphous metals it was 3% high on average, and its root-mean-square error in a change was 9%.", "g_per_cm3": 8.26}}